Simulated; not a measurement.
{"formula": "YNi2Ga2", "space_group": "P4/nmm", "property": "orbital make-up of the electronic states", "method": {"name": "r²SCAN, with Löwdin's projections of the states", "program": "our DFT code", "known_error": "In our tests on 61 crystals, our DFT code and VASP agreed within 0.05 eV on a centre and 1 point on a share nine times in ten, but another choice of orbitals often changes a share by 10 to 60% of itself, and typically moves a centre by 0.1 eV, or by 0.3 for an early metal's d and 0.7 for a metal's p."}, "notes": ["Our DFT code projects the states on free atoms' orbitals, made orthogonal by Löwdin's method, and our own script averages over energy, so counts and shares are approximate.", "A shell's centre is the mean energy of the middle 80% of its filled states, over all its element's atoms, and its marks are the means around their 10% and 90% points. Its count includes its share of the bonds, so a formally empty shell has one too.", "Energies are from the Fermi level, and states are counted down to −12 eV, or −17 for Y 4d, Ga 4s and Ga 4p. A shell may have gaps between its marks, so its centre is a mean and needn't be a level. Weight in a distant band can pull a mark far out, and the centre too.", "Densities of states are of both spins, and are converged to about 5%, except beside narrow peaks and in dips. Those at the Fermi level are averaged over about 0.1 eV, so beside a steep edge they take in its tail.", "The rest of the states lies in shells that aren't named, such as most elements' outer s, or in no orbital, as between the atoms. Most metals' empty p shells aren't projected on, so their neighbours' counts and shares take in part of that weight.", "The d shell of Y is wide enough to take in part of the neighbours' states, so its weight in the filled states and at the Fermi level can be too high."], "caution": "The crystal's structure or ground state is in some doubt; see the notes after the results.", "structure": {"origin_choice": 2, "cell": {"a": 4.044, "c": 9.781}, "sites": [["Y", "2c", 0.25, 0.25, 0.249], ["Ni", "2a", 0.75, 0.25, 0], ["Ni", "2c", 0.25, 0.25, 0.6332], ["Ga", "2b", 0.75, 0.25, 0.5], ["Ga", "2c", 0.25, 0.25, 0.8725]], "relaxed_in": "r²SCAN", "starting_structure": "a calculated one from the Open Quantum Materials Database"}, "values": {"filled_shells": {"Y 4d": {"electrons_per_atom": 2.0, "centre_eV": -2.57, "lower_mark_eV": -6.9, "upper_mark_eV": -0.3}, "Ni 3d": {"electrons_per_atom": 8.9, "centre_eV": -1.99, "lower_mark_eV": -3.2, "upper_mark_eV": -1.1}, "Ga 4s": {"electrons_per_atom": 1.2, "centre_eV": -6.85, "lower_mark_eV": -9.1, "upper_mark_eV": -2.8}, "Ga 4p": {"electrons_per_atom": 2.4, "centre_eV": -2.95, "lower_mark_eV": -6.5, "upper_mark_eV": -0.5}}, "states_at_the_fermi_level_per_eV_per_atom": 0.63, "mean_states_per_eV_per_atom_in_ranges_from_the_fermi_level": {"−1.5 to 0 eV": 0.75, "−0.3 to 0 eV": 0.66, "0 to 0.3 eV": 0.66, "0 to 1.5 eV": 0.47}, "shares_at_the_fermi_level_percent": {"Ni 3d": 36, "Ga 4p": 30, "Y 4d": 25, "Ga 4s": 3, "the rest": 6}, "states_at_the_fermi_level_per_eV_per_atom_of_its_element": {"Y 4d": 0.78, "Ni 3d": 0.56, "Ga 4s": 0.045, "Ga 4p": 0.48}}, "ground_state": {"method": "r²SCAN", "program": "our DFT code", "energy_above_hull_meV_per_atom": 22, "magnetic_order": "antiferromagnetic", "kind_of_order_is_decided_in_this_method": false}, "notes_on_the_results": {"notes": ["Within 1.5 eV of the Fermi level the density of states, per eV and atom and averaged over about 0.1 eV, is highest (2.10) at the lower end of that range. Within 1.5 eV of the Fermi level it is lowest (0.32) at +1.45 eV.", "The remaining notes are on the crystal's structure and ground state.", "The magnetic order is undecided, since the lowest states are too close to rank with confidence. DFT often gives a metal weak moments that the real one lacks, so this one's may not be real."]}, "run_times": {"this_property": ["Our DFT code, r²SCAN single point with density of states (20 atoms, 243 k-points, 1,024-point k-mesh for the density of states, spin-polarised): 66 s on 16 vCPUs (AMD EPYC)."]}}